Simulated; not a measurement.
{"molecule": "PH(NEtMe)2", "what": "How bis(ethylmethylamino)phosphine ionises, takes up an electron and breaks into ions, in the gas", "formula": "C6H17N2P", "ligands": {"NEtMe": "ethylmethylamido"}, "about": "Each species is calculated as one molecule in vacuum, in its lowest form found. Molecules are chosen to fill series, and some have never been made.", "series": ["The ions of MH(NEtMe)2, in the gas", "The ions of PHX2, in the gas", "The ions of PH₃₋ₙ(NEtMe)ₙ, in the gas", "Ions by the loss of H from MH(NEtMe)2, in the gas", "Ions by the loss of H from PHX2, in the gas", "Ions by the loss of H from PH₃₋ₙ(NEtMe)ₙ, in the gas", "Ions by the loss of NEtMe from MH(NEtMe)2, in the gas", "Ions by the loss of X from PHX2, in the gas"], "method": {"program": "PySCF 2.15.1, with density fitting. Our own code converges most of its orbitals, by direct minimisation, moves the atoms, and does some of its sums in a faster order.", "structures": "Relaxed in ωB97X-D3(BJ) and def2-TZVP (def2-SVP on C and H past 12 atoms), with core potentials beyond Kr, and with diffuse s and p functions for an anion. Differences of its forces gave the harmonic vibrations. Hirshfeld's charges and spins rest on spherical, spin-restricted Hartree–Fock atoms in their ground configurations, with fractional fillings.", "search": "A neutral's shapes, conformers and spins were searched with the learned potential OrbMol-v2, and then with DFT. Each ion was relaxed in its likely spins, first in def2-SVP, from the neutral's structure, from forms that the potential proposed and, with up to 8 atoms, from stretched and bent ones. It's the lowest form that any start reached, even if its bonds changed. Other isomers weren't searched for, and may lie lower.", "energies": "Differences of single points on those structures, with all electrons and scalar relativity (X2C), in x2c-TZVPPall with diffuse s, p and d functions (on H, x2c-TZVPall with a diffuse s). Each electronic state is the lowest found in ωB97X-D3(BJ), and the other methods start from it. Open shells are unrestricted, and so is a singlet where that was found to lower it. The main method is ωB97M-V, whose VV10 term is added after convergence, and B2GP-PLYP is a double hybrid. Each species has the spin that is lowest in ωB97M-V, unless all three other functionals put another lower. PBE0, and r²SCAN more so, tend to spread a hole or an extra electron too widely, which makes such ions too stable. An anion counts only if it holds its electron, in ωB97M-V and at its own structure, since the energy of one that doesn't depends on the basis.", "CCSD(T)": "On BHandHLYP's determinant of the same state, in x2c-QZVPPall with diffuse s to f functions (on H, x2c-TZVPPall with diffuse s and p). The empty orbitals are cut to the natural ones with fillings over about 10⁻⁴, and MP2 adds the rest. The valence is correlated, with the outer core of groups 1 to 12 and the filled d shell of groups 13 and 14. It isn't extrapolated to a complete basis.", "shared_terms": "Every method's value includes the same spin–orbit shift, from two-component X2C with Boettger's screening, in a split-valence basis, with 30% exact and 70% non-collinear Slater exchange, whose spin part is scaled where a transition metal's spin would otherwise change. In tests that scaling itself lowered a state by up to 0.14 eV (2% of an ionisation energy), and which states had it isn't recorded. The shift can also miss much of a degenerate level's lowering, which matters most in small radicals of heavy metals. Adiabatic values and thresholds are for 0 K, with the same unscaled zero-point energies. Vertical ones have none. An affinity is positive where the anion lies below the neutral.", "neutrals_whose_search_was_refined_in_PBE0-D3(BJ)_in_dft": ["PH(NEtMe)2", "P(NEtMe)2", "NEtMe"]}, "checks_against_measurements": ["On 58 measured vertical ionisation energies of main-group molecules (all closed-shell, and mostly halides, hydrides and organics), ωB97M-V is off by a mean of 0.14 eV (1.3%), which passes the limit of 3% that was set beforehand, as do its trends. It had no case like this one, so this counts as unchecked.", "On 34 measured adiabatic ionisation energies of main-group molecules (mostly small hydrides, halides and alkyls, and none of Ga, In, Sn or Zn), ωB97M-V is off by a mean of 0.16 eV (1.6%), which passes the limit of 3% that was set beforehand, as do its trends. It had no case like this one, so this counts as unchecked.", "On 16 measured thresholds of dissociative ionisation (of halomethanes, three hydrides and three carbonyls), ωB97M-V is off by a mean of 0.25 eV (2.1%), which passes the limit of 3% that was set beforehand, as do its trends. It had no case like this one, so this counts as unchecked.", "Vertical affinities and the other thresholds have no check of their own."], "check_of_the_search": "120 of these molecules, of up to 25 atoms, were drawn at random and calculated again from other starts, with twice the search. Of 63 main-group ones, 59 kept their ionisation energies and adiabatic affinity within 0.05 eV (about 0.5% of an ionisation energy), and in 1 a value changed by over 0.2 eV or only one search found the ion. Of 57 with a transition metal, 54 kept their ionisation energies and adiabatic affinity within 0.05 eV (about 0.5% of an ionisation energy), and in none a value changed by over 0.2 eV or only one search found the ion.", "check_in_a_second_code": "Psi4 1.11 repeated ωB97M-V's single points for 56 small molecules drawn at random, from its own first guess and with no search for the electronic state. Of 99 adiabatic ionisation energies and affinities, 88 agree within 0.02 eV (about 0.2% of an ionisation energy, or 1% of an affinity), and 9 differ by over 0.1 eV. In 8 of those Psi4's total energies are the higher, as they would be if it stopped in a higher state. The median difference is 0.3 meV. ", "ionisation": {"vertical_ionisation_energy": {"eV": {"ωB97M-V": 7.98, "PBE0-D3(BJ)": 7.64, "r²SCAN-D4": 7.43, "B2GP-PLYP-D3(BJ)": 7.8, "CCSD(T)": 7.93}, "agreement": "They agree on its sign, and span 0.55 eV (7% of ωB97M-V's).", "of_which_eV": {"spin–orbit": 0.0}}, "adiabatic_ionisation_energy": {"eV": {"ωB97M-V": 7.24, "PBE0-D3(BJ)": 7.02, "r²SCAN-D4": 6.91, "B2GP-PLYP-D3(BJ)": 7.1, "CCSD(T)": 7.26}, "agreement": "They agree on its sign, and span 0.35 eV (5% of ωB97M-V's).", "of_which_eV": {"zero-point": 0.0, "spin–orbit": 0.0}}, "the_ion's_relaxation_from_the_neutral's_structure_in_ωB97M-V_eV": -0.75, "the_orbital_that_is_emptied_in_ωB97M-V": {"percent_on": {"N 2p": 77, "H 1s": 13, "C 2p": 7}, "rms_radius_Å": 2.1, "without_that_electron_it_is_a": "doublet"}}, "attachment": {"notes": ["At the neutral's structure, PH(NEtMe)2⁻ isn't bound in these calculations, so no vertical affinity is given.", "No form of PH(NEtMe)2⁻ was found that holds its electron and lies less than 1 eV above PH(NEtMe)2, in ωB97X-D3(BJ) and without zero-point energy."]}, "breaking": {"a_threshold_is": "The least energy that an electron has to bring, for two parts at rest in their lowest forms. An ion can appear later than that, since no barrier or rate of breaking is calculated, and attachment happens only at the molecule's resonances, which aren't calculated either. A negative threshold means that the step gives out energy. To break a bond into neutrals or an ion pair, an electron usually has to excite the molecule first, which can take several eV more than the energy given. Only the breaks that are listed were calculated, and another, such as one within a ligand or the loss of H2 or HX, may need less.", "breaks": [{"parts": [{"species": "P(NEtMe)2", "name": "bis(ethylmethylamido)phosphorus", "spins": {"P(NEtMe)2": "doublet", "P(NEtMe)2⁺": "singlet", "P(NEtMe)2⁻": "singlet"}, "in_ωB97M-V_eV": {"adiabatic ionisation energy": 5.28, "adiabatic electron affinity": 0.59}}, {"species": "H", "name": "hydrogen atom", "spins": {"H": "doublet", "H⁺": "singlet", "H⁻": "singlet"}, "in_ωB97M-V_eV": {"adiabatic ionisation energy": 13.45, "adiabatic electron affinity": 0.76}}], "thresholds": [{"bond dissociation energy at 0 K": "PH(NEtMe)2 → P(NEtMe)2 + H", "eV": {"ωB97M-V": 3.24, "PBE0-D3(BJ)": 3.09, "r²SCAN-D4": 3.06, "B2GP-PLYP-D3(BJ)": 3.15, "CCSD(T)": 3.26}, "agreement": "They agree on its sign, and span 0.20 eV (6% of ωB97M-V's).", "of_which_eV": {"zero-point": -0.29, "spin–orbit": 0.0}}, {"dissociative ionisation": "e⁻ + PH(NEtMe)2 → P(NEtMe)2⁺ + H + 2 e⁻", "eV": {"ωB97M-V": 8.52, "PBE0-D3(BJ)": 8.49, "r²SCAN-D4": 8.44, "B2GP-PLYP-D3(BJ)": 8.4, "CCSD(T)": 8.53}, "agreement": "They agree on its sign, and span 0.13 eV (2% of ωB97M-V's).", "of_which_eV": {"zero-point": -0.19, "spin–orbit": 0.0}, "dissociation_energy_of_PH(NEtMe)2⁺_into_these_in_ωB97M-V_eV": 1.28}, {"dissociative ionisation": "e⁻ + PH(NEtMe)2 → P(NEtMe)2 + H⁺ + 2 e⁻", "eV": {"ωB97M-V": 16.69, "PBE0-D3(BJ)": 16.73, "r²SCAN-D4": 16.67, "B2GP-PLYP-D3(BJ)": 16.73, "CCSD(T)": 16.86}, "agreement": "They agree on its sign, and span 0.19 eV (1% of ωB97M-V's).", "of_which_eV": {"zero-point": -0.29, "spin–orbit": 0.0}, "dissociation_energy_of_PH(NEtMe)2⁺_into_these_in_ωB97M-V_eV": 9.45}, {"dissociative attachment": "e⁻ + PH(NEtMe)2 → P(NEtMe)2⁻ + H", "eV": {"ωB97M-V": 2.65, "PBE0-D3(BJ)": 2.59, "r²SCAN-D4": 2.58, "B2GP-PLYP-D3(BJ)": 2.64, "CCSD(T)": 2.63}, "agreement": "They agree on its sign, and span 0.07 eV (3% of ωB97M-V's).", "of_which_eV": {"zero-point": -0.37, "spin–orbit": 0.0}}, {"dissociative attachment": "e⁻ + PH(NEtMe)2 → P(NEtMe)2 + H⁻", "eV": {"ωB97M-V": 2.48, "PBE0-D3(BJ)": 2.51, "r²SCAN-D4": 2.38, "B2GP-PLYP-D3(BJ)": 2.64, "CCSD(T)": 2.54}, "agreement": "They agree on its sign, and span 0.26 eV (10% of ωB97M-V's).", "of_which_eV": {"zero-point": -0.29, "spin–orbit": 0.0}}, {"ion pair": "e⁻ + PH(NEtMe)2 → P(NEtMe)2⁺ + H⁻ + e⁻", "eV": {"ωB97M-V": 7.76, "PBE0-D3(BJ)": 7.91, "r²SCAN-D4": 7.76, "B2GP-PLYP-D3(BJ)": 7.89, "CCSD(T)": 7.81}, "agreement": "They agree on its sign, and span 0.15 eV (2% of ωB97M-V's).", "of_which_eV": {"zero-point": -0.19, "spin–orbit": 0.0}}]}, {"parts": [{"species": "PH(NEtMe)", "name": "(ethylmethylamido)hydridophosphorus", "spins": {"PH(NEtMe)": "doublet", "PH(NEtMe)⁺": "singlet", "PH(NEtMe)⁻": "singlet"}, "in_ωB97M-V_eV": {"adiabatic ionisation energy": 6.53, "adiabatic electron affinity": 0.75}}, {"species": "NEtMe", "name": "ethylmethylaminyl radical", "spins": {"NEtMe": "doublet", "NEtMe⁺": "singlet", "NEtMe⁻": "singlet"}, "in_ωB97M-V_eV": {"adiabatic ionisation energy, to NEtMe⁺ (rearranged)": 5.19, "adiabatic electron affinity": 0.57}, "notes": ["NEtMe⁺ has 1 stretched or broken C–H bond (1.97 Å) and 1 new N–H contact at a bonding distance (1.02 Å).", "In the search's def2-SVP, the lowest form with the neutral's bonds is a triplet 3.6 eV higher, which may not be a minimum."]}], "thresholds": [{"bond dissociation energy at 0 K": "PH(NEtMe)2 → PH(NEtMe) + NEtMe", "eV": {"ωB97M-V": 2.86, "PBE0-D3(BJ)": 2.69, "r²SCAN-D4": 2.49, "B2GP-PLYP-D3(BJ)": 2.79, "CCSD(T)": 2.89}, "agreement": "They agree on its sign, and span 0.40 eV (14% of ωB97M-V's).", "of_which_eV": {"zero-point": -0.21, "spin–orbit": 0.0}}, {"dissociative ionisation": "e⁻ + PH(NEtMe)2 → PH(NEtMe)⁺ + NEtMe + 2 e⁻", "eV": {"ωB97M-V": 9.38, "PBE0-D3(BJ)": 9.36, "r²SCAN-D4": 9.17, "B2GP-PLYP-D3(BJ)": 9.33, "CCSD(T)": 9.41}, "agreement": "They agree on its sign, and span 0.24 eV (3% of ωB97M-V's).", "of_which_eV": {"zero-point": -0.15, "spin–orbit": 0.0}, "dissociation_energy_of_PH(NEtMe)2⁺_into_these_in_ωB97M-V_eV": 2.14}, {"dissociative ionisation": "e⁻ + PH(NEtMe)2 → PH(NEtMe) + NEtMe⁺ (rearranged) + 2 e⁻", "eV": {"ωB97M-V": 8.05, "PBE0-D3(BJ)": 7.97, "r²SCAN-D4": 7.86, "B2GP-PLYP-D3(BJ)": 7.97, "CCSD(T)": 8.11}, "agreement": "They agree on its sign, and span 0.25 eV (3% of ωB97M-V's).", "of_which_eV": {"zero-point": -0.08, "spin–orbit": 0.0}, "dissociation_energy_of_PH(NEtMe)2⁺_into_these_in_ωB97M-V_eV": 0.81}, {"dissociative attachment": "e⁻ + PH(NEtMe)2 → PH(NEtMe)⁻ + NEtMe", "eV": {"ωB97M-V": 2.11, "PBE0-D3(BJ)": 2.05, "r²SCAN-D4": 1.85, "B2GP-PLYP-D3(BJ)": 2.15, "CCSD(T)": 2.1}, "agreement": "They agree on its sign, and span 0.30 eV (14% of ωB97M-V's).", "of_which_eV": {"zero-point": -0.27, "spin–orbit": 0.0}}, {"dissociative attachment": "e⁻ + PH(NEtMe)2 → PH(NEtMe) + NEtMe⁻", "eV": {"ωB97M-V": 2.29, "PBE0-D3(BJ)": 2.2, "r²SCAN-D4": 1.99, "B2GP-PLYP-D3(BJ)": 2.23, "CCSD(T)": 2.26}, "agreement": "They agree on its sign, and span 0.30 eV (13% of ωB97M-V's).", "of_which_eV": {"zero-point": -0.29, "spin–orbit": 0.0}}, {"ion pair": "e⁻ + PH(NEtMe)2 → PH(NEtMe)⁻ + NEtMe⁺ (rearranged) + e⁻", "eV": {"ωB97M-V": 7.3, "PBE0-D3(BJ)": 7.32, "r²SCAN-D4": 7.22, "B2GP-PLYP-D3(BJ)": 7.32, "CCSD(T)": 7.32}, "agreement": "They agree on its sign, and span 0.10 eV (1% of ωB97M-V's).", "of_which_eV": {"zero-point": -0.14, "spin–orbit": 0.0}}]}], "notes": ["In ωB97M-V the lowest dissociative ionisation here is e⁻ + PH(NEtMe)2 → PH(NEtMe) + NEtMe⁺ (rearranged) + 2 e⁻, at 8.05 eV. It's the lowest in the other methods too.", "Of the thresholds given, the lowest whose ion keeps its own bonds is e⁻ + PH(NEtMe)2 → P(NEtMe)2⁺ + H + 2 e⁻, at 8.52 eV.", "In ωB97M-V the lowest dissociative attachment here is e⁻ + PH(NEtMe)2 → PH(NEtMe)⁻ + NEtMe, at 2.11 eV. It's the lowest in the other methods too."]}, "structures": [{"species": "PH(NEtMe)2", "spin": "singlet", "in_ωB97X-D3(BJ)": {"parts": [{"part": "P", "count": 1, "Hirshfeld_charge_e": 0.14}, {"part": "H", "count": 1, "distances_Å": {"P–H": 1.418}, "Hirshfeld_charge_e": -0.02}, {"part": "NEtMe", "count": 2, "distances_Å": {"P–N": 1.699}, "Hirshfeld_charge_e": -0.07}], "angles_degrees": {"H–P–N": [95], "N–P–N": [112]}, "zero_point_energy_eV": 6.377, "atoms_Å": "P 0.000 0.000 0.000; H -1.076 0.660 -0.646; C 2.151 2.547 2.022; C 2.078 1.334 1.096; N 0.964 1.390 0.155; C 1.128 2.347 -0.923; H 2.986 2.439 2.732; H 1.216 2.648 2.595; H 2.312 3.482 1.463; H 3.037 1.224 0.551; H 1.954 0.422 1.702; H 1.977 2.092 -1.588; H 0.214 2.384 -1.533; H 1.304 3.362 -0.529; C 2.800 -1.783 -1.226; C 1.304 -2.082 -1.118; N 0.437 -0.932 -1.347; C 0.409 -0.437 -2.710; H 3.069 -1.413 -2.228; H 3.394 -2.691 -1.036; H 3.098 -1.019 -0.490; H 1.030 -2.875 -1.837; H 1.077 -2.471 -0.112; H 0.241 -1.273 -3.412; H 1.340 0.077 -3.015; H -0.421 0.276 -2.829"}}, {"species": "PH(NEtMe)2⁺", "spin": "doublet", "⟨S²⟩_in_ωB97M-V": 0.76, "starts_relaxed": {"by the learned potential": 34, "by DFT": 3}, "in_ωB97X-D3(BJ)": {"parts": [{"part": "P", "count": 1, "Hirshfeld_charge_e": 0.39, "Hirshfeld_spin": 0.42}, {"part": "H", "count": 1, "distances_Å": {"P–H": 1.41}, "Hirshfeld_charge_e": 0.05, "Hirshfeld_spin": 0.04}, {"part": "NEtMe", "count": 1, "distances_Å": {"P–N": 1.67}, "Hirshfeld_charge_e": 0.35, "Hirshfeld_spin": 0.45}, {"part": "NEtMe", "count": 1, "distances_Å": {"P–N": 1.618}, "Hirshfeld_charge_e": 0.21, "Hirshfeld_spin": 0.09}], "angles_degrees": {"H–P–N": [101, 107], "N–P–N": [114]}, "zero_point_energy_eV": 6.381, "atoms_Å": "P 0.000 0.000 0.000; H -0.201 0.092 -1.392; C 1.071 1.903 2.740; C 1.748 1.541 1.421; N 0.815 1.428 0.291; C 0.237 2.667 -0.232; H 1.829 1.964 3.535; H 0.333 1.139 3.030; H 0.564 2.877 2.690; H 2.488 2.304 1.134; H 2.280 0.582 1.503; H 1.056 3.305 -0.595; H -0.439 2.446 -1.071; H -0.325 3.206 0.544; C 3.256 -1.322 -0.549; C 1.839 -1.846 -0.740; N 0.886 -1.328 0.264; C 0.835 -2.016 1.560; H 3.302 -0.231 -0.687; H 3.927 -1.781 -1.291; H 3.648 -1.569 0.449; H 1.461 -1.580 -1.740; H 1.807 -2.944 -0.672; H 1.804 -1.950 2.079; H 0.584 -3.077 1.407; H 0.062 -1.564 2.197"}}], "run_times": ["ωB97X-D3(BJ) relaxations of a neutral species, with its vibrations, and its single points in four functionals and with spin–orbit coupling, and its ions at that structure, its Hartree–Fock orbitals and its dipole in small fields, in PySCF, 2 runs (25 to 26 atoms): 1,579 to 2,609 s each on 8 vCPUs (AMD EPYC).", "CCSD(T) in a quadruple-zeta basis, in PySCF, 4 runs (25 to 26 atoms): 1,405 to 3,219 s each on 32 vCPUs (AMD EPYC, Intel Xeon).", "CCSD(T) in a quadruple-zeta basis, in PySCF, with no result as it ran out of memory, 4 runs: 2,740 to 11,845 s each on 32 vCPUs (AMD EPYC, Intel Xeon).", "CCSD(T) in a quadruple-zeta basis, in PySCF, 4 runs (25 to 26 atoms): 11,526 to 12,630 s each on 60 vCPUs (AMD EPYC, Intel Xeon).", "search over the ions' shapes, conformers and spins, with the learned potential OrbMol-v2, 4 runs (12 to 26 atoms): 51 to 191 s each on 4 vCPUs (AMD EPYC).", "ωB97X-D3(BJ) relaxations of a cation, with its vibrations, and its single points in four functionals and with spin–orbit coupling, in PySCF, 2 runs (25 to 26 atoms): 1,936 to 2,351 s each on 8 vCPUs (AMD EPYC).", "ωB97X-D3(BJ) relaxations of an anion, in PySCF (26 atoms): 511 s on 8 vCPUs (AMD EPYC).", "ωB97X-D3(BJ) relaxations of an anion, with its vibrations, and its single points in four functionals and with spin–orbit coupling, in PySCF (25 atoms): 2,575 s on 8 vCPUs (AMD EPYC).", "ωB97X-D3(BJ) relaxations of a neutral species, with its vibrations, and its single points in four functionals and with spin–orbit coupling, and its ions at that structure, its Hartree–Fock orbitals and its dipole in small fields, in PySCF, 3 runs (1 to 14 atoms): 6 to 900 s each on 4 vCPUs (AMD EPYC).", "CCSD(T) in a quadruple-zeta basis, in PySCF, 3 runs (1 atoms): 4 s each on 4 vCPUs (AMD EPYC).", "ωB97X-D3(BJ) relaxations of a cation, with its vibrations, and its single points in four functionals and with spin–orbit coupling, in PySCF, 3 runs (1 to 14 atoms): 4 to 528 s each on 4 vCPUs (AMD EPYC, Intel Xeon).", "ωB97X-D3(BJ) relaxations of an anion, with its vibrations, and its single points in four functionals and with spin–orbit coupling, in PySCF, 3 runs (1 to 14 atoms): 4 to 595 s each on 4 vCPUs (AMD EPYC).", "search over shapes, conformers and spins, with the learned potential OrbMol-v2 (14 atoms): 43 s on 4 vCPUs (AMD EPYC).", "CCSD(T) in a quadruple-zeta basis, in PySCF, 9 runs (12 to 14 atoms): 51 to 608 s each on 8 vCPUs (AMD EPYC)."]}